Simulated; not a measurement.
{"formula": "Sr3Ag2Fe2O5Se2", "space_group": "I4/mmm", "property": "band gap", "method": {"name": "HSE06, without phonons or spin–orbit coupling", "program": "dft", "known_error": "In our tests on 44 magnetic insulators of 3d metals, HSE06 missed the measured gap, mostly an edge of absorption, by 0.7 eV on average, and was usually too wide."}, "notes": ["Whether the gap is direct is judged in the zone of the magnetic cell, which is twice as large as the crystal's primitive cell and folds its bands.", "The remaining notes are on the crystal's structure and ground state.", "r²SCAN can choose the wrong magnetic order, or give one to a crystal that really has none."], "values": {"band_gap_eV": 2.19, "gap_type": "direct", "least_direct_gap_eV": 2.19}, "structure": {"cell": {"a": 3.986, "c": 28.394}, "sites": [["Ag", "4d", 0, 0.5, 0.25], ["Sr", "2a", 0, 0, 0], ["Sr", "4e", 0, 0, 0.1296], ["Fe", "4e", 0, 0, 0.4345], ["O", "2b", 0, 0, 0.5], ["O", "8g", 0, 0.5, 0.074], ["Se", "4e", 0, 0, 0.3178]], "relaxed_in": "r²SCAN", "starting_structure": "a calculated one from the Open Quantum Materials Database"}, "ground_state": {"method": "r²SCAN", "program": "dft", "energy_above_hull_meV_per_atom": 0, "band_gap_eV": 1.35, "magnetic_order": "antiferromagnetic"}, "run_times": {"this_property": ["HSE06 single point with band energies (28 atoms, 20 k-points, bands at 5 k-points, spin-polarised): 76 s on 32 vCPUs (AMD EPYC)."]}}